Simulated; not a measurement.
{"formula": "LaCo2Zn", "space_group": "R3m", "property": "magnetic ground state among collinear orders", "method": {"name": "r²SCAN", "program": "dft", "known_error": "On metals of V to Ni other than oxides and halides in our tests, it told rightly whether a magnet has a net moment or is an antiferromagnet in 82 of 96, made strong magnets' net moments 14% too large on average, and gave moments to 13 of 22 that have no magnetic order. Its competing phases and elements may have used any of our builds. Put on one zero, their energies agreed within 0.13 meV per atom in nine of ten, but about one magnetic run in fifty ended in another state."}, "notes": ["The moments are spins alone, and a site's is that within a sphere whose radius is about 0.4 of its atom's shortest bond.", "A label such as Co1 counts that element's sites, in the structure's order.", "The polarisation is averaged over about 0.1 eV.", "Moments that are too large can reverse the polarisation's sign, as they do in iron.", "r²SCAN puts the magnetic metals Cr, Fe and Co too low in energy beside many of their compounds, so one that has been made can seem unstable, most of all where that element is among its competing phases.", "In our tests r²SCAN made most magnetic metals' net moments too large, a few by over half. A weak moment can be several times too large, and even a large one may not be real."], "caution": "Some of these results are doubtful; see the notes after them.", "structure": {"cell": {"a": 4.078, "c": 15.748}, "sites": [["La", "3a", 0, 0, 0], ["Co", "3a", 0, 0, 0.1973], ["Co", "3a", 0, 0, 0.5221], ["Zn", "3a", 0, 0, 0.8064]], "relaxed_in": "r²SCAN", "starting_structure": "a calculated one from the Alexandria database"}, "values": {"magnetic_order": "ferromagnetic", "kind_of_order_is_decided_in_this_method": false, "net_moment_μB_per_formula_unit": 2.92, "magnetisation_T": 0.45, "site_moments_μB": {"La": -0.09, "Co1": 1.73, "Co2": 1.79, "Zn": -0.03}, "spin_polarisation_at_fermi_level_percent": 33, "list_of_orders": [{"order": "parallel spins", "energy_meV_per_magnetic_atom": 0}, {"order": "spins opposed in none of the Co1–Co2 pairs at 2.36 Å, none at 4.71 Å and all at 5.11 Å", "energy_meV_per_magnetic_atom": 4.1}, {"order": "spins opposed in 1/3 of the Co1–Co2 pairs at 2.36 Å, all at 4.71 Å and all at 5.11 Å", "energy_meV_per_magnetic_atom": 181}, {"order": "spins opposed in 1/3 of the Co1–Co2 pairs at 2.36 Å, all at 4.71 Å and none at 5.11 Å", "energy_meV_per_magnetic_atom": 182}]}, "ground_state": {"method": "r²SCAN", "program": "dft", "energy_above_hull_meV_per_atom": 62}, "notes_on_the_results": {"notes": ["By their coarse meshes of k-points, the list's energies can be several meV off.", "The crystal lies 62 meV per atom above another structure of this formula, one from Alexandria in space group Pmma.", "The magnetic order is undecided, since the lowest states are too close to rank with confidence. One of them has opposed spins and no net moment, and the values are for another.", "This is the lowest state found from 11 collinear starts. The list's distances and energies, per Co, are from rougher runs with fewer k-points, on the structure relaxed from parallel spins. With the two compared states relaxed and with the full k-points, the best other state lies 3.1 meV per Co higher. The list leaves out further states, from +187 up."]}}